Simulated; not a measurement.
{"property": "hyperfine couplings of a paramagnetic defect, as ESR and ENDOR would see them", "host": "bixbyite Y₂O₃", "formula": "Y2O3", "defect": "Zn on a site of Y", "symbol": "Zn_Y", "charge": 1, "spin_S": "1", "lies_on": "site 2 of Y's 2 kinds (6 O at a mean 2.28 Å in the crystal)", "method": "Every coupling is calculated by DFT, and not measured, in the plane-wave PAW program VASP 6.6.1 (a patched build), with the tensors as in Szász, Hornos, Marsman and Gali (Phys. Rev. B 88, 075202). Each is under its method's name: the screened hybrid HSE06; DD-PBE0, an unscreened hybrid with a share of 1/ε∞ = 0.267 of exact exchange (with ε∞ from r²SCAN in our DFT code); the meta-GGA r²SCAN; or the GGA PBEsol. With less exact exchange a trapped carrier tends to spread further. The cell has 160 sites, on r²SCAN's lattice from our DFT code, with the Γ point alone, a cutoff of 400 eV and the PAW files O, Y_sv and Zn_GW. The starting structure and the spin came from an earlier search over sites, shapes and spins, in r²SCAN and HSE06 in our DFT code. HSE06 relaxed it at that spin, aiming at forces under 0.05 eV/Å. Each method was then made self-consistent at that one structure and spin, from HSE06's orbitals. The contact term includes VASP's perturbative term for the core's polarisation at O, which VASP finds with a GGA's potential in every method. It leaves out the frozen core's polarisation at Y and Zn. No zero-field splitting is given, since this method can't give one for spins on heavier atoms or on separate anions. The calculation is scalar-relativistic, with no spin–orbit coupling, and so has no g shift and no orbital term. It has no vibrations either. Nuclear spins, moments and abundances are from EasySpin's table, after Stone (IAEA INDC(NDS)-0658 and 0650). For Zn the quadrupole moment is from Stone's later table (INDC(NDS)-0833).", "lab_check": "For nuclei other than transition-metal guests' own, the method passed its check against 73 measured couplings of 45 centres: HSE06's median error in a coupling's size was 7%, with 65 within 30%. DD-PBE0's was 7%, r²SCAN's 10% and PBEsol's 19%. HSE06's median error in 16 measured quadrupole couplings' sizes was 8%, and 58 of 71 centres had the point group of their source's model. Signs weren't checked, and many of the measured values were read from abstracts or from others' tables. Another 8 measured centres have no finished calculation.", "known_error": "In tests in HSE06 on a few centres, the largest coupling of the atom with the most spin changed by up to 7% in a cell twice as large (5 centres, in SiC, AlN, Si₃N₄ and HfO₂), by up to 3% with a higher cutoff and finer grids (9 centres), and by under 1% when relaxed further (10). In the first two of those tests, weaker couplings changed by up to 11% and 6%. All of those were at the Γ point. For five more centres in smaller cells of InGaZnO₄, In₂O₃ and ZnO, three of them at a mean-value point, the higher cutoff and finer grids changed none by over 4%. In narrower gaps the spin reaches further, and the errors are larger: for Se⁺ in Si, in PBEsol, 512 sites on a mesh changed the nearest Si's coupling by about 20%, and a weaker one by over a factor of two. Each PAW file was tested on a few small radicals or free ions, against all-electron X2C in PySCF in the same functional, with the coupling's operator by our own code. Each isotope below has VASP's error in a for the worst test with s-like spin, and for the worst with pure p or d spin, whose a comes from polarisation alone, where there was such a test. Those errors are percentages of the all-electron HSE06 value, and a positive one lies on the side away from zero. With p or d spin, much of r²SCAN's and PBEsol's difference from HSE06 in a is this error in the core's treatment, so b and the atoms' spins compare the functionals more fairly. The field gradients weren't tested in that way. Quadrupole couplings of B, Zn, Ga, Ge and In may be somewhat off. Searching 61 defects again, with three times the random moves, found a lower state at 7 of their 183 stable charges (4%).", "definitions": "Couplings are for H = S·A·I, with the state's whole spin S, and include the sign of the isotope's magnetic moment. The isotropic part a is the contact term. The axial part b is half of the dipolar principal value of largest size, so an axial tensor has a + 2b along its axis and a − b across it. At g = 2, 28.0 MHz splits a line by 1 mT. Vzz is the electric field gradient's principal value of largest size, and η is |Vxx − Vyy|/|Vzz|. In the methods other than HSE06, b and Vzz are from the principal values whose axes lie nearest to HSE06's. An atom's spin is the net spin, in electrons, of all the space that is nearer to it than to any other atom, so a vacancy's is shared among its neighbours. The parts by angular momentum are those within its PAW sphere, which misses much of a diffuse orbital and can take in some of a neighbour's. Places are in Å from the defect's middle. They and the axes are in the Cartesian frame of the primitive cell below. A small v is a vacancy.", "notes": ["The search met a lower state, at this charge or another, in which the host had rearranged further or another defect had formed. That state wasn't taken as a start."], "structure_in_HSE06": {"in_words": "One Zn lies on a 6-fold site of Y, with 4 O at 2.00 to 2.17 Å.", "atoms_as_element_x_y_z_spin": ["Zn 0.00 0.00 0.00 0.00", "O -1.24 -1.05 -1.16 0.03", "O -1.24 1.05 1.16 0.03", "O 1.05 1.25 -1.42 0.08", "O 1.05 -1.26 1.42 0.08", "O 1.69 -1.73 -1.41 0.83", "O 1.70 1.73 1.41 0.83"]}, "spin_on_all_atoms_by_element": {"HSE06": {"O": 2.06, "Y": -0.05, "Zn": -0.01}, "DD-PBE0": {"O": 2.06, "Y": -0.05, "Zn": -0.01}, "r²SCAN": {"O": 2.05, "Y": -0.06, "Zn": 0.0}, "PBEsol": {"O": 2.04, "Y": -0.04, "Zn": 0.01}}, "isotopes": {"⁶⁷Zn": {"I": "5/2", "γ/2π_MHz/T": 2.669, "Q_barn": 0.122, "natural_abundance_percent": 4.1, "tests_on_radicals": {"with s-like spin": {"all_electron_a_in_HSE06_MHz": 577, "VASP's_error_percent": {"HSE06": -2, "r²SCAN": -1, "PBEsol": 0}}, "VASP's_error_in_b_in_HSE06_percent": 3}}, "¹⁷O": {"I": "5/2", "γ/2π_MHz/T": -5.774, "Q_barn": -0.0256, "natural_abundance_percent": 0.038, "tests_on_radicals": {"with s-like spin": {"all_electron_a_in_HSE06_MHz": -275, "VASP's_error_percent": {"HSE06": 3, "r²SCAN": 15, "PBEsol": 6}}, "with pure p spin": {"all_electron_a_in_HSE06_MHz": -58.8, "VASP's_error_percent": {"HSE06": 5, "r²SCAN": 69, "PBEsol": 19}}, "VASP's_error_in_b_in_HSE06_percent": 2}}, "⁸⁹Y": {"I": "1/2", "γ/2π_MHz/T": -2.095, "natural_abundance_percent": 100.0, "tests_on_radicals": {"with pure d spin": "none", "with s-like spin": {"all_electron_a_in_HSE06_MHz": -782, "VASP's_error_percent": {"HSE06": 3, "r²SCAN": 4, "PBEsol": 3}}, "VASP's_error_in_b_in_HSE06_percent": 8}}}, "about_the_shells": "No symmetry was imposed on the runs. The approximate point group has those of the crystal's operations that keep the nearby atoms within 0.07 Å (0.2 Å in a flexible network, if its bonds match), and the main spins and their couplings within 15%, in HSE06 or on a mesh if one was run. Spins and tensors are averaged over it, since the supercell and its k-point often have less symmetry than the defect. Where they split like nuclei by more than that, the group found is too low. A shell is the nuclei of one element that lie about as far from the defect's middle and whose principal values match within about 5% of the largest, by symmetry or by chance. Its values are their mean, and its place, neighbours and axis are those of one of them. Only the defect's own atoms, those with the most spin and the most strongly coupled are given, and none that lies nearly as close to the defect's image in the next cell. The values are for one frozen structure, whose spin can be gathered on fewer atoms than ESR finds. A real centre that hops or tunnels between like distortions shows their average, and one on another of the host's sites may differ.", "approximate_point_group": "C2", "shells": [{"nucleus": "⁶⁷Zn", "count": 1, "role": "the defect's own", "place_Å": "0.00 0.00 0.00", "from_the_nearest_atom_with_the_most_spin_Å": 2.8, "neighbours": "4 O at 2.00 to 2.17 Å", "spin_on_each_atom": {"HSE06": -0.005, "DD-PBE0": -0.005, "r²SCAN": 0.002, "PBEsol": 0.009}, "spin_in_its_sphere_in_HSE06": {"s": -0.006, "p": -0.007, "d": 0.013}, "isotropic_a_MHz": {"HSE06": -12.1, "DD-PBE0": -12.2, "r²SCAN": -12.0, "PBEsol": -7.53}, "axial_b_MHz": {"HSE06": -0.32, "DD-PBE0": -0.31, "r²SCAN": -0.48, "PBEsol": -0.51}, "principal_values_in_HSE06_MHz": [-12.8, -12.1, -11.5], "quadrupole_coupling_eQVzz/h_MHz": {"HSE06": -8.01, "DD-PBE0": -8.06, "r²SCAN": -7.61, "PBEsol": -7.64}, "η_in_HSE06": 0.53}, {"nucleus": "¹⁷O", "count": 2, "role": "the one with the most spin in HSE06", "place_Å": "1.69 -1.73 -1.41", "neighbours": "3 Y at 2.26 to 2.36 Å", "spin_on_each_atom": {"HSE06": 0.831, "DD-PBE0": 0.844, "r²SCAN": 0.73, "PBEsol": 0.585}, "spin_in_its_sphere_in_HSE06": {"s": 0.011, "p": 0.661}, "isotropic_a_MHz": {"HSE06": -20.8, "DD-PBE0": -21.4, "r²SCAN": -42.1, "PBEsol": -10.5}, "core's_part_of_a_in_HSE06_MHz": 52.0, "axial_b_MHz": {"HSE06": -61.1, "DD-PBE0": -61.9, "r²SCAN": -54.6, "PBEsol": -42.5}, "principal_values_in_HSE06_MHz": [-143, 40.6, 39.9], "axis_of_b_in_HSE06": "-0.57 0.63 0.53", "quadrupole_coupling_eQVzz/h_MHz": {"HSE06": -14.9, "DD-PBE0": -15.2, "r²SCAN": -13.1, "PBEsol": -9.94}, "η_in_HSE06": 0.06}, {"nucleus": "¹⁷O", "count": 2, "place_Å": "3.59 -3.77 -1.26", "from_the_nearest_atom_with_the_most_spin_Å": 2.8, "neighbours": "4 Y at 2.24 to 2.38 Å", "spin_on_each_atom": {"HSE06": 0.07, "DD-PBE0": 0.065, "r²SCAN": 0.101, "PBEsol": 0.126}, "spin_in_its_sphere_in_HSE06": {"s": 0.002, "p": 0.065}, "isotropic_a_MHz": {"HSE06": -6.65, "DD-PBE0": -6.62, "r²SCAN": -9.2, "PBEsol": -5.03}, "core's_part_of_a_in_HSE06_MHz": 5.22, "axial_b_MHz": {"HSE06": -6.12, "DD-PBE0": -5.76, "r²SCAN": -8.27, "PBEsol": -9.5}, "principal_values_in_HSE06_MHz": [-18.9, -0.57, -0.49], "axis_of_b_in_HSE06": "-0.65 0.72 -0.25", "quadrupole_coupling_eQVzz/h_MHz": {"HSE06": -1.13, "DD-PBE0": -1.04, "r²SCAN": -1.59, "PBEsol": -1.95}, "η_in_HSE06": 0.99}, {"nucleus": "¹⁷O", "count": 2, "place_Å": "1.05 -1.26 1.42", "from_the_nearest_atom_with_the_most_spin_Å": 2.94, "neighbours": "1 Zn at 2.17 Å and 3 Y at 2.32 to 2.38 Å", "spin_on_each_atom": {"HSE06": 0.076, "DD-PBE0": 0.071, "r²SCAN": 0.103, "PBEsol": 0.134}, "spin_in_its_sphere_in_HSE06": {"s": 0.002, "p": 0.069}, "isotropic_a_MHz": {"HSE06": -5.16, "DD-PBE0": -5.2, "r²SCAN": -7.36, "PBEsol": -3.57}, "core's_part_of_a_in_HSE06_MHz": 5.59, "axial_b_MHz": {"HSE06": 3.35, "DD-PBE0": 3.2, "r²SCAN": 4.29, "PBEsol": 5.08}, "principal_values_in_HSE06_MHz": [-11.5, -5.49, 1.54], "quadrupole_coupling_eQVzz/h_MHz": {"HSE06": -3.61, "DD-PBE0": -3.62, "r²SCAN": -3.6, "PBEsol": -3.3}, "η_in_HSE06": 0.1}, {"nucleus": "¹⁷O", "count": 2, "place_Å": "-1.24 -1.05 -1.16", "from_the_nearest_atom_with_the_most_spin_Å": 3.02, "neighbours": "1 Zn at 2.00 Å and 3 Y at 2.29 to 2.33 Å", "spin_on_each_atom": {"HSE06": 0.026, "DD-PBE0": 0.025, "r²SCAN": 0.035, "PBEsol": 0.041}, "spin_in_its_sphere_in_HSE06": {"s": 0.001, "p": 0.025}, "isotropic_a_MHz": {"HSE06": -1.45, "DD-PBE0": -1.49, "r²SCAN": -2.16, "PBEsol": -0.78}, "core's_part_of_a_in_HSE06_MHz": 1.98, "axial_b_MHz": {"HSE06": -2.31, "DD-PBE0": -2.24, "r²SCAN": -2.72, "PBEsol": -2.75}, "principal_values_in_HSE06_MHz": [-6.07, 1.03, 0.69], "axis_of_b_in_HSE06": "0.99 -0.06 0.13", "quadrupole_coupling_eQVzz/h_MHz": {"HSE06": -2.77, "DD-PBE0": -2.75, "r²SCAN": -2.79, "PBEsol": -2.87}, "η_in_HSE06": 0.09}, {"nucleus": "⁸⁹Y", "count": 2, "place_Å": "2.61 2.67 -0.43", "from_the_nearest_atom_with_the_most_spin_Å": 2.26, "neighbours": "6 O at 2.24 to 2.33 Å", "spin_on_each_atom": {"HSE06": -0.012, "DD-PBE0": -0.012, "r²SCAN": -0.013, "PBEsol": -0.011}, "spin_in_its_sphere_in_HSE06": {"s": -0.002, "p": -0.007, "d": -0.014}, "isotropic_a_MHz": {"HSE06": 4.17, "DD-PBE0": 4.17, "r²SCAN": 4.21, "PBEsol": 3.53}, "axial_b_MHz": {"HSE06": 0.08, "DD-PBE0": 0.09, "r²SCAN": 0.09, "PBEsol": 0.09}, "principal_values_in_HSE06_MHz": [4.34, 4.13, 4.04], "axis_of_b_in_HSE06": "0.63 0.58 -0.51"}, {"nucleus": "⁸⁹Y", "count": 2, "place_Å": "-0.14 2.33 2.72", "from_the_nearest_atom_with_the_most_spin_Å": 2.34, "neighbours": "6 O at 2.21 to 2.34 Å", "spin_on_each_atom": {"HSE06": -0.007, "DD-PBE0": -0.007, "r²SCAN": -0.008, "PBEsol": -0.006}, "spin_in_its_sphere_in_HSE06": {"s": -0.001, "p": -0.004, "d": -0.008}, "isotropic_a_MHz": {"HSE06": 2.97, "DD-PBE0": 2.99, "r²SCAN": 3.0, "PBEsol": 2.34}, "axial_b_MHz": {"HSE06": -0.06, "DD-PBE0": -0.06, "r²SCAN": -0.07, "PBEsol": -0.06}, "principal_values_in_HSE06_MHz": [3.08, 2.97, 2.85]}, {"nucleus": "⁸⁹Y", "count": 2, "place_Å": "2.58 0.05 -2.69", "from_the_nearest_atom_with_the_most_spin_Å": 2.36, "neighbours": "6 O at 2.23 to 2.36 Å", "spin_on_each_atom": {"HSE06": -0.006, "DD-PBE0": -0.006, "r²SCAN": -0.007, "PBEsol": -0.005}, "spin_in_its_sphere_in_HSE06": {"s": -0.001, "p": -0.004, "d": -0.007}, "isotropic_a_MHz": {"HSE06": 2.52, "DD-PBE0": 2.54, "r²SCAN": 2.55, "PBEsol": 1.91}, "axial_b_MHz": {"HSE06": 0.13, "DD-PBE0": 0.14, "r²SCAN": 0.16, "PBEsol": 0.13}, "principal_values_in_HSE06_MHz": [2.79, 2.46, 2.31], "axis_of_b_in_HSE06": "-0.39 -0.61 0.68"}], "agreement_between_methods": {"about": "Each is against HSE06. The overlap is 1 − Σ|s − s′|/Σ(|s| + |s′|) over all atoms, and is 1 where their spins are the same. The counts and the mean are over the shells above that have a principal value of 5 MHz or more in HSE06, and the mean is of the changes' sizes, in the principal value whose axis lies nearest to that of HSE06's largest. DD-PBE0 has nearly HSE06's share of exact exchange in this host, so their agreement is little test.", "DD-PBE0": {"overlap_of_the_atoms'_spins": 0.99, "shells_with_the_same_sign_of_a": "5 of 5", "same_strongest_shell": true, "mean_change_in_the_largest_principal_value_percent": 2}, "r²SCAN": {"overlap_of_the_atoms'_spins": 0.9, "shells_with_the_same_sign_of_a": "5 of 5", "same_strongest_shell": true, "mean_change_in_the_largest_principal_value_percent": 20}, "PBEsol": {"overlap_of_the_atoms'_spins": 0.77, "shells_with_the_same_sign_of_a": "5 of 5", "same_strongest_shell": true, "mean_change_in_the_largest_principal_value_percent": 22}}, "host_crystal": {"space_group": "Ia-3", "primitive_cell_Å": ["5.3045 5.3045 5.3045", "5.3045 -5.3045 -5.3045", "-5.3045 5.3045 -5.3045"], "supercell_matrix": [[-1, 1, 0], [0, -1, 1], [1, 2, 1]], "nearest_image_Å": 15}, "run_times": ["a rough start in PBEsol or PBEsol+U, an HSE06 relaxation, and the couplings in HSE06 and then in the three other methods, in VASP (160 atoms): 3,820 s on 32 vCPUs (Intel Xeon)."]}